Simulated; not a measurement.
{"material": "amorphous Zn₀.₇La₀.₃O₀.₈₄N₀.₂₁ on 4H-SiC", "family": "amorphous insulators on GaN and silicon carbide", "design": {"channel": "4H-SiC", "host": "Zn", "guest": "La", "share": 0.3, "nitrogen": 0.2}, "what": "one cell of amorphous Zn₀.₇La₀.₃O₀.₈₄N₀.₂₁", "formula": "La18Zn42N12O51", "method": "Quenched from the melt with the learned potential PET-MAD, which also gave the vibrations, and relaxed with its cell in r²SCAN (our DFT code). The gap with vibrations is from one snapshot, so its difference from the gap at rest is noisy. A gap is at Γ. It passes over one filled level for every 20 anions, and up to as many empty ones that are spread over fewer than ten atoms. The optical permittivity is from r²SCAN in VASP.", "check_against_measurements": {"summary": "Barriers for holes were compared with 18 photoemission values from three groups, mostly of simple oxides on GaN. A change of insulator within one group's values was 0.63 eV off, against 1.03 eV for predicting no change, but among the metal oxides alone it was hardly better than predicting no change. Barriers for electrons failed the same check (1.6 eV off, no better than no change), and oxynitrides, the interface's own dipole and the other properties are unchecked.", "properties": {"barrier for holes": {"bar": "missed, with an error in a change of 0.63 eV, where 0.5 was allowed and predicting no change gives 1.03", "least_change_taken_as_resolved": "0.65 eV"}}, "failed": {"barrier for electrons": "an error in a change of 1.63 eV, against a bar of 0.50 and 1.60 for predicting no change"}}, "known_limit": "Against 12 measured cases on GaN and SiC, ten of this method's conduction edges were within about 0.8 eV, as often high as low. MgO's was about 3 eV too low, and that of an oxide of Al and Ti 1.5 eV too high. So a change in the barrier for electrons between insulators was no better than predicting none.", "caveats": ["By our own rule, a cell is partly crystallised if its cations' strongest Bragg peak is over half a perfect crystal's. Glassy ones have 0.15 to 0.4 of it, and some lie between.", "The hybrid's gaps of these glasses can miss those of real films by about 2 eV either way. Silica's is 9.9 eV against a measured 8.9 (Afanas'ev and Stesmans, 2000), and MgO's barriers on GaN are 2.3 eV for holes and 0.1 for electrons, against a measured 1.2 and 2.8 (Supardan and colleagues, 2019)."], "quench_ps": 14.7, "partly_crystallised": false, "density_g_cm3": 5.608, "optical_permittivity_zz": 4.517, "gap_ev": {"r2scan": 1.677, "hse06": 2.592, "dielectric_dependent_pbe0": 3.088, "dielectric_dependent_pbe0_with_vibrations": 2.993}, "cations": {"La": {"anions_around": 6.0, "median_bond_angstrom": 2.456}, "Zn": {"anions_around": 3.571, "median_bond_angstrom": 1.972}}, "largest_force_left_ev_angstrom": 0.047, "structure_from_learned_potential": {"lattice_angstrom": [[12.249, 0.0, 0.0], [0.0, 12.249, 0.0], [0.0, 0.0, 12.249]], "sites_fractional": [["Zn", 0.8163, 0.3421, 0.8773], ["O", 0.8898, 0.3544, 0.0165], ["N", 0.257, 0.5439, 0.7145], ["O", 0.3649, 0.1365, 0.0882], ["O", 0.5408, 0.688, 0.8506], ["O", 0.4861, 0.4239, 0.7201], ["O", 0.764, 0.8178, 0.7758], ["Zn", 0.0856, 0.5526, 0.7257], ["N", 0.8746, 0.2579, 0.7595], ["Zn", 0.7046, 0.6363, 0.0868], ["O", 0.4939, 0.1498, 0.8619], ["N", 0.2285, 0.955, 0.4], ["N", 0.9481, 0.5687, 0.6144], ["O", 0.8378, 0.9898, 0.6196], ["Zn", 0.3489, 0.8781, 0.4665], ["O", 0.7376, 0.9858, 0.3742], ["Zn", 0.8179, 0.8524, 0.4078], ["Zn", 0.1405, 0.8068, 0.5682], ["Zn", 0.4575, 0.6978, 0.3655], ["Zn", 0.6389, 0.19, 0.9389], ["O", 0.4351, 0.0996, 0.3266], ["Zn", 0.9704, 0.0226, 0.6936], ["Zn", 0.2751, 0.6361, 0.5857], ["La", 0.9906, 0.712, 0.2905], ["Zn", 0.9575, 0.014, 0.2251], ["Zn", 0.9879, 0.1749, 0.8482], ["La", 0.4993, 0.2654, 0.2383], ["Zn", 0.8683, 0.0403, 0.9859], ["O", 0.0225, 0.2828, 0.2128], ["La", 0.4418, 0.7989, 0.7323], ["La", 0.6146, 0.5204, 0.8174], ["La", 0.1205, 0.8664, 0.8517], ["Zn", 0.1823, 0.3227, 0.8644], ["O", 0.6292, 0.1638, 0.6202], ["Zn", 0.4283, 0.2484, 0.9783], ["Zn", 0.1983, 0.1227, 0.7374], ["La", 0.1966, 0.2655, 0.1096], ["O", 0.6074, 0.6217, 0.3975], ["O", 0.0788, 0.6709, 0.8489], ["O", 0.3035, 0.7914, 0.8787], ["Zn", 0.6418, 0.938, 0.0171], ["O", 0.1104, 0.4645, 0.3596], ["La", 0.5762, 0.0489, 0.4541], ["N", 0.8587, 0.4105, 0.3737], ["Zn", 0.4498, 0.0266, 0.1813], ["O", 0.1066, 0.2067, 0.9448], ["La", 0.8913, 0.7772, 0.642], ["N", 0.8612, 0.0905, 0.1338], ["O", 0.2721, 0.2578, 0.7251], ["N", 0.3242, 0.3543, 0.9302], ["Zn", 0.58, 0.5343, 0.2623], ["Zn", 0.9107, 0.2375, 0.1106], ["O", 0.8109, 0.7627, 0.2789], ["La", 0.2949, 0.4084, 0.3617], ["La", 0.235, 0.8758, 0.2154], ["O", 0.3444, 0.3796, 0.1781], ["O", 0.8112, 0.5201, 0.8623], ["O", 0.942, 0.5649, 0.1722], ["Zn", 0.222, 0.6571, 0.3706], ["Zn", 0.6746, 0.7713, 0.8895], ["O", 0.0623, 0.417, 0.8149], ["Zn", 0.6902, 0.6368, 0.5311], ["La", 0.9809, 0.5135, 0.9733], ["Zn", 0.3769, 0.458, 0.0395], ["O", 0.9645, 0.0087, 0.8681], ["O", 0.7175, 0.0548, 0.9323], ["O", 0.7168, 0.5023, 0.6092], ["Zn", 0.8515, 0.4826, 0.509], ["Zn", 0.8542, 0.0578, 0.4744], ["La", 0.3861, 0.0028, 0.9354], ["Zn", 0.241, 0.6391, 0.8579], ["O", 0.738, 0.7841, 0.5281], ["O", 0.4969, 0.6732, 0.2099], ["O", 0.6594, 0.3408, 0.8916], ["Zn", 0.034, 0.4439, 0.2222], ["Zn", 0.7288, 0.0845, 0.224], ["O", 0.3898, 0.8977, 0.1045], ["O", 0.2491, 0.9997, 0.8078], ["La", 0.6337, 0.8137, 0.249], ["O", 0.2969, 0.5967, 0.002], ["Zn", 0.2416, 0.3835, 0.6275], ["N", 0.4906, 0.8561, 0.3987], ["O", 0.056, 0.8791, 0.6795], ["Zn", 0.3492, 0.4501, 0.8066], ["Zn", 0.006, 0.3153, 0.687], ["O", 0.3582, 0.5938, 0.4377], ["O", 0.519, 0.5156, 0.9911], ["Zn", 0.7779, 0.218, 0.6441], ["O", 0.2174, 0.2336, 0.3304], ["Zn", 0.7626, 0.2899, 0.3823], ["O", 0.5668, 0.2595, 0.0672], ["N", 0.1363, 0.6672, 0.4981], ["La", 0.4647, 0.2426, 0.6995], ["N", 0.195, 0.6963, 0.2264], ["O", 0.9818, 0.0706, 0.3757], ["Zn", 0.631, 0.4067, 0.0434], ["Zn", 0.0737, 0.9485, 0.4151], ["O", 0.5385, 0.6748, 0.6123], ["N", 0.668, 0.7774, 0.0481], ["O", 0.6058, 0.9978, 0.1625], ["O", 0.967, 0.8388, 0.458], ["O", 0.8453, 0.2144, 0.5001], ["O", 0.5052, 0.4184, 0.3468], ["O", 0.0948, 0.369, 0.5665], ["Zn", 0.2773, 0.0989, 0.3666], ["La", 0.4513, 0.7097, 0.0235], ["Zn", 0.2025, 0.5838, 0.1254], ["La", 0.5074, 0.4937, 0.5282], ["O", 0.6601, 0.1932, 0.3245], ["La", 0.6838, 0.9924, 0.7455], ["O", 0.0467, 0.889, 0.223], ["N", 0.6936, 0.5013, 0.1533], ["Zn", 0.8158, 0.4823, 0.2436], ["O", 0.1286, 0.4521, 0.0877], ["O", 0.5412, 0.9114, 0.8814], ["Zn", 0.5748, 0.8093, 0.528], ["Zn", 0.0655, 0.5251, 0.5062], ["La", 0.0253, 0.2648, 0.406], ["O", 0.3015, 0.8019, 0.5996], ["O", 0.3679, 0.3554, 0.5319], ["Zn", 0.8525, 0.5129, 0.719], ["O", 0.5456, 0.938, 0.6252], ["O", 0.0592, 0.1487, 0.6813]]}, "structure_after_r2scan": {"lattice_angstrom": [[12.359, 0.1, 0.061], [0.1, 12.285, 0.043], [0.061, 0.043, 12.15]], "sites_fractional": [["Zn", 0.8171, 0.3427, 0.8782], ["O", 0.8893, 0.3566, 0.0177], ["N", 0.2549, 0.5429, 0.715], ["O", 0.3639, 0.1351, 0.0909], ["O", 0.5409, 0.6863, 0.8501], ["O", 0.4864, 0.4238, 0.7216], ["O", 0.7633, 0.8182, 0.7745], ["Zn", 0.0859, 0.5534, 0.7256], ["N", 0.8769, 0.2601, 0.7588], ["Zn", 0.7071, 0.6351, 0.0836], ["O", 0.4953, 0.1491, 0.8642], ["N", 0.2282, 0.9521, 0.3949], ["N", 0.9468, 0.5685, 0.6139], ["O", 0.8393, 0.9914, 0.6215], ["Zn", 0.35, 0.8774, 0.463], ["O", 0.7394, 0.989, 0.3766], ["Zn", 0.8172, 0.8538, 0.4071], ["Zn", 0.1421, 0.8068, 0.5682], ["Zn", 0.459, 0.6974, 0.3692], ["Zn", 0.6379, 0.1899, 0.9401], ["O", 0.4345, 0.0997, 0.3313], ["Zn", 0.9707, 0.0241, 0.694], ["Zn", 0.2749, 0.636, 0.5854], ["La", 0.9888, 0.7155, 0.2855], ["Zn", 0.9558, 0.0193, 0.2257], ["Zn", 0.9894, 0.1763, 0.8499], ["La", 0.4979, 0.2641, 0.24], ["Zn", 0.8655, 0.0429, 0.9851], ["O", 0.0238, 0.2849, 0.213], ["La", 0.4419, 0.7986, 0.7308], ["La", 0.6156, 0.5184, 0.8166], ["La", 0.1212, 0.8661, 0.8522], ["Zn", 0.1837, 0.3213, 0.8628], ["O", 0.6307, 0.1628, 0.6225], ["Zn", 0.4272, 0.2472, 0.9804], ["Zn", 0.1985, 0.1205, 0.7372], ["La", 0.197, 0.2679, 0.1098], ["O", 0.6079, 0.6184, 0.399], ["O", 0.08, 0.6709, 0.849], ["O", 0.3036, 0.7894, 0.8793], ["Zn", 0.6412, 0.9374, 0.0178], ["O", 0.1122, 0.4719, 0.3568], ["La", 0.5781, 0.0499, 0.455], ["N", 0.8616, 0.4093, 0.3718], ["Zn", 0.4489, 0.0237, 0.1868], ["O", 0.1064, 0.2084, 0.9475], ["La", 0.8919, 0.7776, 0.6415], ["N", 0.8582, 0.0947, 0.1339], ["O", 0.2726, 0.2536, 0.7237], ["N", 0.3228, 0.3523, 0.9305], ["Zn", 0.5805, 0.5336, 0.2621], ["Zn", 0.9124, 0.2392, 0.1124], ["O", 0.809, 0.7638, 0.2787], ["La", 0.2935, 0.408, 0.3637], ["La", 0.2318, 0.8751, 0.2092], ["O", 0.343, 0.3803, 0.1792], ["O", 0.8101, 0.5211, 0.8624], ["O", 0.941, 0.5684, 0.1702], ["Zn", 0.2193, 0.6558, 0.3684], ["Zn", 0.6707, 0.7717, 0.8872], ["O", 0.0634, 0.4156, 0.8119], ["Zn", 0.6908, 0.6351, 0.5332], ["La", 0.9791, 0.5123, 0.9715], ["Zn", 0.3768, 0.4561, 0.0382], ["O", 0.967, 0.0104, 0.8703], ["O", 0.7159, 0.0539, 0.9323], ["O", 0.7172, 0.4995, 0.6106], ["Zn", 0.8534, 0.4833, 0.507], ["Zn", 0.855, 0.0597, 0.4747], ["La", 0.3868, 0.0035, 0.9366], ["Zn", 0.2413, 0.6385, 0.8576], ["O", 0.7391, 0.7812, 0.5283], ["O", 0.4968, 0.6722, 0.2122], ["O", 0.6618, 0.3394, 0.8924], ["Zn", 0.0334, 0.4468, 0.2222], ["Zn", 0.7273, 0.0852, 0.2245], ["O", 0.3924, 0.8978, 0.1064], ["O", 0.2492, 0.9988, 0.8116], ["La", 0.6321, 0.812, 0.2472], ["O", 0.2983, 0.5951, 0.0015], ["Zn", 0.2412, 0.3819, 0.6285], ["N", 0.4929, 0.8552, 0.3992], ["O", 0.0558, 0.8793, 0.6788], ["Zn", 0.3482, 0.4506, 0.8075], ["Zn", 0.008, 0.3148, 0.6859], ["O", 0.3578, 0.5939, 0.4374], ["O", 0.5181, 0.5126, 0.9914], ["Zn", 0.7786, 0.2189, 0.646], ["O", 0.2163, 0.2334, 0.3329], ["Zn", 0.7627, 0.2919, 0.3826], ["O", 0.5647, 0.2606, 0.0679], ["N", 0.1373, 0.668, 0.4998], ["La", 0.4646, 0.2434, 0.701], ["N", 0.1913, 0.6982, 0.223], ["O", 0.9841, 0.0713, 0.3775], ["Zn", 0.6322, 0.4055, 0.0452], ["Zn", 0.074, 0.9453, 0.4118], ["O", 0.5382, 0.6742, 0.6118], ["N", 0.664, 0.7758, 0.0469], ["O", 0.6054, 0.9983, 0.1651], ["O", 0.9657, 0.8391, 0.4544], ["O", 0.8449, 0.2153, 0.5], ["O", 0.5051, 0.4177, 0.3463], ["O", 0.0973, 0.369, 0.5643], ["Zn", 0.2757, 0.0971, 0.3674], ["La", 0.4513, 0.7061, 0.0247], ["Zn", 0.2004, 0.5836, 0.1237], ["La", 0.5073, 0.494, 0.5273], ["O", 0.6602, 0.1962, 0.3256], ["La", 0.6829, 0.9926, 0.7449], ["O", 0.0448, 0.8935, 0.2171], ["N", 0.6946, 0.5008, 0.1521], ["Zn", 0.8166, 0.4842, 0.242], ["O", 0.1271, 0.4538, 0.0859], ["O", 0.5413, 0.9097, 0.8822], ["Zn", 0.5779, 0.8091, 0.5275], ["Zn", 0.0654, 0.5275, 0.5061], ["La", 0.0257, 0.2646, 0.4065], ["O", 0.3016, 0.8016, 0.5987], ["O", 0.369, 0.3564, 0.5332], ["Zn", 0.8523, 0.5072, 0.7172], ["O", 0.5464, 0.9372, 0.6257], ["O", 0.0607, 0.1477, 0.6812]]}, "run_times": ["r²SCAN and HSE06 on the channel's crystal in our DFT code (8 atoms): 8 s on 16 vCPUs (Intel Xeon).", "melt, quench and vibrations of the glass with PET-MAD, 6 runs (123 atoms): 1,294 to 2,253 s each on 4 vCPUs (Intel Xeon).", "r²SCAN relaxation of the glass in our DFT code, 6 runs (123 atoms): 204 to 698 s each on 16 vCPUs (AMD EPYC, Intel Xeon).", "levels of the glass in our DFT code, once with HSE06 and twice with dielectric-dependent PBE0, 6 runs (123 atoms): 551 to 966 s each on 16 vCPUs (AMD EPYC, Intel Xeon).", "melt and quench of the insulator on the channel with PET-MAD, 10 runs (295 atoms): 627 to 1,708 s each on 16 vCPUs (AMD EPYC, Intel Xeon).", "r²SCAN relaxation of the stack in our DFT code, 10 runs (391 atoms): 242 to 934 s each on 16 vCPUs (AMD EPYC, Intel Xeon)."]}